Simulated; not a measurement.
{"formula": "CuZn3InS5", "space_group": "P1", "property": "large polarons", "method": {"name": "r²SCAN, by Fröhlich's model and Feynman's solution of it, from the band masses, the Born charges and the vibrations at Γ", "program": "dft", "known_error": "In our tests on six simple semiconductors and halides, the electrons' coupling lay within 20% of the value that follows from measurements in five (listed by Devreese, arXiv:cond-mat/0004497) and was half of it in CuCl (whose measured phonon we took from memory), and holes, edges of d or f bands and compounds of Pb, Bi or Po weren't tested."}, "notes": ["Spin–orbit coupling is left out. Where an edge is made of the levels of In, other than s levels, it can change that carrier's mass severalfold, and the other values change with the mass.", "Masses are in electron masses, at the polar phonons' energy from each band edge, and α is the Fröhlich coupling. The model leaves out short-range forces, which can trap a carrier whatever its α.", "The remaining notes are on the crystal's structure and ground state.", "r²SCAN puts Cu's and Ag's filled d levels too high, so such a compound's gap is typically 0.6 to 1.1 eV too narrow, and can close."], "caution": "Some of these results are doubtful; see the notes after them.", "values": {"electron_frohlich_coupling": 0.414, "electron_polaron_binding_meV": 16, "electron_polaron_mass_m_e": 0.2, "hole_frohlich_coupling": 1.12, "hole_polaron_binding_meV": 44, "hole_polaron_mass_m_e": 1.8, "mean_longitudinal_polar_phonon_meV": 39}, "structure": {"cell": {"a": 6.321, "b": 6.658, "c": 10.172, "alpha": 109.11, "beta": 90.02, "gamma": 89.97}, "sites": [["Cu", "1a", 0, 0, 0], ["Cu", "1a", 0.4993, 0.8712, 0.3973], ["Zn", "1a", 0.0033, 0.2028, 0.4015], ["Zn", "1a", 0.4972, 0.265, 0.2067], ["Zn", "1a", 0.496, 0.4629, 0.5892], ["Zn", "1a", 0.4987, 0.6697, 0.0017], ["Zn", "1a", 0.9903, 0.4022, 0.7944], ["Zn", "1a", 0.9972, 0.7995, 0.598], ["In", "1a", 0.499, 0.0616, 0.7994], ["In", "1a", 0.9978, 0.5984, 0.1997], ["S", "1a", 0.3627, 0.9988, 0.0099], ["S", "1a", 0.3657, 0.4143, 0.7971], ["S", "1a", 0.3674, 0.7907, 0.5868], ["S", "1a", 0.3694, 0.1957, 0.3999], ["S", "1a", 0.3907, 0.6001, 0.2006], ["S", "1a", 0.8624, 0.88, 0.4077], ["S", "1a", 0.8675, 0.2478, 0.1984], ["S", "1a", 0.8677, 0.6714, 0.9895], ["S", "1a", 0.8672, 0.4698, 0.5974], ["S", "1a", 0.8913, 0.0678, 0.8014]], "relaxed_in": "r²SCAN", "starting_structure": "a calculated one from the Materials Project"}, "ground_state": {"method": "r²SCAN", "program": "dft", "energy_above_hull_meV_per_atom": 11, "magnetic_order": "none"}, "notes_on_the_results": {"notes": ["ε∞ is 6.23 and ε₀ is 9.16, and 1/ε∞ − 1/ε₀, as a mean over directions, is 0.0513. The longitudinal polar modes that screen most lie between 36 and 43 meV.", "Electrons, at Γ: the conductivity mass is 0.19, and α uses ⟨√m⟩² = 0.18. Summed over the polar modes, α is 0.41, and with a mean phonon of 39 meV the length √(ħ/2mω) is 23.0 Å. The polaron is bound by 16.2 meV, and its mass is 0.20.", "Holes, at Γ: the conductivity mass is 1.4, and α uses ⟨√m⟩² = 1.4. Summed over the polar modes, α is 1.12, and with a mean phonon of 39 meV the length √(ħ/2mω) is 8.5 Å. The polaron is bound by 44.5 meV, and its mass is 1.8. With the band's anisotropy, the coupling adds to the polaron's mass, to first order, as α = 1.51 would in a round band. By direction and band, the masses run from about 0.26 to 4.3 or more, so one mass stands for them only roughly.", "Each band within 0.12 eV of an edge is calculated out to 0.4 Å⁻¹ from it, and interpolated smoothly between the calculated directions. The conductivity mass is from the carriers' mean squared speed in those bands, by Boltzmann's weights. Their kT is set to two fifths of the phonons' energy, so that a parabolic band's current would be carried at that energy.", "For the coupling and the range of masses, a band is taken as a parabola in each direction, which understates α and the polaron's mass where it flattens further out. Where it doesn't reach the phonons' energy, the parabola is fitted where it comes nearest to that, and is rough. In the coupling, a split-off band counts by its Boltzmann factor at 300 K, or is left out if it's over 0.04 eV away and flat in some direction. A polaron's mass is the conductivity mass times the factor that Feynman's whole solution gives for the ellipsoid that best fits its band.", "With so narrow a calculated gap, ε∞ and a light band's mass can be far off, and the polarons' values with them."]}, "run_times": {"this_property": ["r²SCAN DFPT Γ-point phonons, permittivity and Born charges with their ground state (20 atoms, 60 k-points, further k-points of its own for the field's response): 7.4 min on 16 vCPUs (AMD EPYC).", "r²SCAN single point with band energies (20 atoms, 24 k-points, bands at 189 k-points): 55 s on 16 vCPUs (AMD EPYC).", "Together these used 2.2 vCPU-hours."]}}